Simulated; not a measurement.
{"property": "adsorption energy beyond DFT", "adsorbate": "AlMe2Cl", "adsorbate_name": "chlorodimethylaluminium", "adsorbate_formula": "C2H6AlCl", "surface": "a free sheet of graphene", "series": ["Adsorption of compounds of Al on a free sheet of graphene, changing the ligands", "Adsorption of AlMe2Cl on layered materials, changing the material"], "definition": "The energy of the slab with one adsorbate, less those of the relaxed clean slab and the free adsorbate, so that a negative one means binding. It has no zero-point, thermal or spin–orbit term.", "slab": "The sheet has the bulk crystal's lattice, and one atom is held so that it can't drift. Its cell has 50 C, and one adsorbate on one side, which is 0.77 per nm².", "structures": "A value beyond DFT is from single points on r²SCAN+rVV10's lattice and structures, and not at its own minimum. The structure with the adsorbate is the lowest found in which it stays whole, from poses that learned potentials proposed. No atom of it is within bonding distance of the surface, and it has no ordinary hydrogen bond.", "methods": {"RPA": "Exact exchange and the RPA's correlation on PBEsol's orbitals, with PAW, cutoffs of 570 eV for the orbitals and 200 eV for the response, and the DFT code's own corrections for that cutoff and for the mesh. It takes the whole slab, without spin, in a cell 18 Å high, with a shifted 2×2 mesh, and the free adsorbate in a box. The slab has Fermi–Dirac smearing of 0.1 eV.", "the functionals": "Plane-wave PAW DFT, with a dipole correction and Gaussian smearing of 0.2 eV, extrapolated to none. r²SCAN+rVV10 relaxed the slabs at a cutoff of 570 eV with a shifted 3×3 mesh. rev-vdW-DF2 and RPBE-D3 are self-consistent single points on those structures, at 510 eV. D3 is the dftd3 library's, with zero damping for RPBE. The free adsorbate is in a box, at Γ with 0.01 eV of smearing, relaxed from a conformer that the learned potential OrbMol chose. The DFT code's cutoffs are the middle of a smooth edge, and its single points have its search for lower electronic states. The slab's runs have no spin."}, "known_errors": {"beyond DFT": "This sort of face and adsorbate is unchecked against measurements. Against 7 measured energies of small molecules on graphite, RPA erred by 0.07 eV (24%) on average, nearly all by binding too weakly, which met our marks; r²SCAN+rVV10 erred by 0.01 eV (4%) in the same cases. In tests of convergence alone, a finer mesh or a higher response cutoff moved the RPA by 0.01 eV (1%) on average.", "the functionals": "Against 9 measured energies of hydrocarbons, N₂ and CO on graphite or graphene, r²SCAN+rVV10 passed our check. It missed them by 0.01 eV on average (3% of their mean), and changes between like cases by 0.02 eV (7%). The other methods' errors in the energies were 6% in rev-vdW-DF2 and 6% in RPBE-D3. None of those adsorbates had Al or Cl, so this case counts as unchecked. In 76 adsorptions of molecules on silicon and, less often, its oxide and nitride, mostly weak ones, the mean differences from our values corrected to CCSD(T) were 8% (0.05 eV) for r²SCAN+rVV10, 10% for rev-vdW-DF2, 12% for ωB97M-V, 15% for RPBE-D3 and 17% for HSE06-D3. In 70 random cases, two searches that were at least as thorough as this one differed by over 0.05 eV in five (by up to 1.2 eV, or about 50%), and in a sixth only one of them found a minimum with the molecule whole. So a lower structure is missed in a few per cent or more. In 25 cases, 1.3 to 2 times the area moved the energy by 0.02 eV on average (1%), and 0.19 at most. In 27 cases on nine crystalline faces, a slab half as thick again moved it by 0.01 eV on average (1%) and 0.08 at most, but on rutile TiO₂(110) the thickness moved it by up to 0.3 eV (12%)."}, "notes": ["The energies count from a single molecule, but its vapour can be largely dimers or larger clusters, from which it would bind less strongly."], "adsorption_energy_eV": {"RPA": -0.43, "r²SCAN+rVV10": -0.5, "rev-vdW-DF2": -0.48, "RPBE-D3": -0.48}, "agreement": "All the methods agree on the sign.", "structure": {"about": "In Å, from the slab's nearest atom, with z along the outward normal.", "cell_ang": [[12.274, 0.0, 0.0], [-6.137, 10.629, 0.0], [0.0, 0.0, 21.0]], "adsorbate": ["Al -2.42 -0.30 3.17", "C -4.12 -1.22 3.33", "H -4.09 -2.24 2.93", "H -4.94 -0.68 2.85", "H -4.37 -1.30 4.39", "C -0.68 -1.14 3.32", "H -0.43 -1.23 4.39", "H 0.13 -0.56 2.86", "H -0.65 -2.15 2.91", "Cl -2.47 1.81 3.34"], "nearest_atoms_of_the_slab": ["C 0.00 0.00 0.00", "C -4.91 0.00 0.00", "C -4.91 -1.42 0.00", "C -3.68 -2.13 0.00", "C -1.23 -2.13 0.00", "C 0.00 -1.42 0.00", "C -2.46 0.00 0.02", "C -3.68 -3.54 0.01", "C -1.23 -3.54 0.01", "C 1.23 0.71 0.01", "C -2.46 -1.42 0.01", "C -6.14 0.71 0.01", "C -1.23 0.71 0.01", "C -3.68 0.71 0.01", "C -6.14 -2.13 0.00", "C 1.23 -2.13 0.01", "C -2.46 2.83 0.00", "C -3.68 2.13 0.00", "C -1.23 2.13 0.00", "C 0.00 -4.25 0.02", "C -4.91 -4.25 0.01", "C 1.23 -3.54 0.01", "C 2.45 0.00 0.01", "C 2.45 -1.42 0.01", "C -6.14 -3.54 0.01", "C -7.36 0.00 0.01", "C -7.36 -1.42 0.01", "C -2.46 -4.25 0.02"]}, "run_times": ["the RPA on PBEsol's orbitals, in the DFT code, 2 runs (50 to 60 atoms): 118 s each on one H200.", "the RPA on PBEsol's orbitals, for the free adsorbate, in the DFT code (10 atoms): 28 s on one H100."]}